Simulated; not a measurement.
{"formula": "Na2NpF6", "space_group": "P321", "property": "relaxed structure and formation energy", "method": {"name": "r²SCAN+U (U = 1 eV on Np)", "program": "dft", "known_error": "On 18 oxides and halides of Np and Pu in our tests, each left out of the fit of its elements' energies, it missed measured formation enthalpies by 0.04 eV per atom on average, but, partly against estimated enthalpies, it put some halides 0.05 to 0.27 too low."}, "notes": ["A learned potential took the relaxation's first steps, and DFT finished it. No distortion of lower symmetry was looked for, except any that an order of spins or orbitals brings, so the crystal may be unstable against one.", "The values with spin–orbit coupling rest on a further run, with no atom moved and the spins started along c. All the others leave it out.", "The hull is built from a list of measured and predicted phases of these elements, in the same method. Most of those were relaxed by a learned potential and then loosely by DFT, which in a few left the potential's cell as it was.", "The energies of the metals with a U, and of O₂, F₂ and Cl₂, each have a shift that is fitted to measured formation enthalpies.", "In our tests on halides, partly against estimated enthalpies, the method favoured trivalent Np too much, by up to 0.25 eV per atom, which bears on the energy above the hull.", "A label such as F1 counts that element's sites, in the structure's order.", "The formation energy is relative to bcc Na, Np's fitted energy and F₂'s fitted energy.", "The moments on neptunium are the spins alone, without the orbital moment, which opposes the spin and is usually as large or larger. The real moments on neptunium, and their order, may be quite different, or they may vanish.", "Neptunium has no stable isotope, so this crystal is radioactive.", "Its gap is called direct or indirect in the zone of the magnetic cell, which is twice as large as the crystal's primitive cell and folds its bands.", "The formation energy isn't corrected for spin–orbit coupling.", "In our tests on NpO₂ and PuO₂, the gap in r²SCAN+U was 0.9 to 1.4 eV too narrow (against the measured gaps in McCleskey et al., J. Appl. Phys. 113, 013515, 2013).", "r²SCAN+U can choose the wrong magnetic order, or give one to a crystal that really has none."], "caution": "Some of these results are doubtful; see the notes after them.", "values": {"formation_energy_eV_per_atom": -3.58, "energy_above_hull_meV_per_atom": 0, "band_gap_eV": 2.47, "gap_is_direct": true, "least_direct_gap_eV": 2.47, "density_g_per_cm3": 5.86, "volume_Å3_per_atom": 12.5, "magnetic_order": "antiferromagnetic", "kind_of_order_is_decided_in_this_method": true, "net_moment_μB_per_formula_unit": 0.0, "band_gap_with_spin_orbit_eV": 2.4, "dimensions_of_bonding": 3, "is_polar": false, "nearest_neighbours_Å": {"Np–F": 2.23, "Na–F": 2.27}, "neighbours": {"Na": "9 F (3 at 2.27, 3 at 2.48 and 3 at 2.77 Å)", "Np": "9 F (3 at 2.23 and 6 at 2.37 Å)", "F1": "1 Np at 2.23 Å and 4 Na (2 at 2.48 and 2 at 2.77 Å)", "F2": "2 Na at 2.27 Å and 2 Np at 2.37 Å"}, "shortest_distances_of_other_pairs_Å": {"Na–Na": 3.45, "Np–Np": 3.7, "Na–Np": 3.8}, "lowest_mixture_of_other_formulas": [{"formula": "NaNp2F9", "space_group": "Cc", "share_of_atoms": 0.667, "formation_energy_eV_per_atom": -3.836, "structure_is_by_analogy": true}, {"formula": "NaF", "space_group": "Fm-3m", "share_of_atoms": 0.333, "formation_energy_eV_per_atom": -2.962, "structure_is_from": "the Materials Project"}], "energy_above_that_mixture_meV_per_atom": -36}, "structure": {"cell": {"a": 5.926, "c": 3.7}, "sites": [["Na", "2d", "1/3", "2/3", 0.4445], ["Np", "1a", 0, 0, 0], ["F", "3e", 0.6241, 0, 0], ["F", "3f", 0.2498, 0, 0.5]], "relaxed_in": "r²SCAN+U (U = 1 eV on Np)", "before_relaxation": {"source": "a calculated one from the Alexandria database", "space_group": "P321", "cell": {"a": 6.034, "c": 3.738}, "sites": [["Na", "2d", "1/3", "2/3", 0.437], ["Np", "1a", 0, 0, 0], ["F", "3e", 0.6304, 0, 0], ["F", "3f", 0.2478, 0, 0.5]]}}, "notes_on_the_results": {"notes": ["The lowest orders that were compared lie within 1 meV per magnetic atom of each other, so in this method the crystal would order only below about 10 K, if at all, unless other pairs of spins couple more strongly.", "Through its 9 F, Na shares faces with 5 Na, edges with 6 Np, and corners with 6 Na. Through its 9 F, Np shares faces with 2 Np, and edges with 12 Na.", "The NaNp₂F₉ in the mixture lies 4 meV per atom below a measured form, which is in space group Pnma (COD 2106862).", "Another structure of this formula, one from our own calculations in space group Immm, lies 3 meV per atom below the crystal, which counts as a tie, and its volume is about 9% larger.", "An order of the f orbitals strains the crystal by up to 0.8% and shifts atoms by up to 0.03 Å, which is averaged out in the structure that is given. Before that averaging, Np has 9 F (1 at 2.20, 2 at 2.24 and 6 at 2.37 Å).", "Occupations of the f shells' natural orbitals, out of 1 for each spin, with U = 1 eV on Np: Np, majority 1.00 × 2, 0.99, 0.07 × 2, 0.06 × 2 and minority 0.06 × 3, 0.04 × 2, 0.03 × 2. These 5f orbitals are found without spin–orbit coupling, which would mix them, so the real states are combinations of them.", "The electrons with a U may settle in several states, and this is the lowest that a search found in this cell. The orbitals with a U have less symmetry than the starting structure, and the atoms were free to follow."]}, "run_times": {"relaxation_and_ground_state": ["The learned potential PET-OMat, first guess at the structure, which DFT may not use (9 atoms): 9 s on 4 vCPUs (AMD EPYC).", "r²SCAN+U single point, 17 runs: from 16 s (9 atoms, 90 k-points, light settings) to 4.2 min (9 atoms, 96 k-points, spin-polarised) on 4 vCPUs, summing to 20 min.", "r²SCAN+U single point, 4 runs (spin-polarised): from 11 s (18 atoms, 48 k-points, light settings) to 1.9 min (18 atoms, 180 k-points) on 16 vCPUs (Intel Xeon), summing to 2.6 min.", "r²SCAN+U search for the lowest filling of the orbitals, 3 runs (spin-polarised, light settings): from 36 s (18 atoms, 16 k-points) to 2.5 min (9 atoms, 36 k-points) on 4 vCPUs (Intel Xeon), summing to 5.5 min.", "r²SCAN+U relaxation (9 atoms, 96 k-points, spin-polarised, 14 steps): 7.5 min on 4 vCPUs (Intel Xeon).", "r²SCAN+U relaxation, 4 runs (9 atoms, spin-polarised): from 71 s (90 k-points, 7 steps) to 1.9 min (360 k-points, 2 steps) on 16 vCPUs (Intel Xeon), summing to 6.0 min.", "r²SCAN+U single point with band energies, 2 runs (18 atoms, 180 k-points, spin-polarised): 86 s (bands at 50 k-points) and 1.7 min (bands at 91 k-points) on 16 vCPUs (Intel Xeon).", "r²SCAN+U single point with band energies (18 atoms, 30 k-points, bands at 10 k-points, spin-polarised): 97 s on 4 vCPUs (Intel Xeon).", "r²SCAN+U+SOC single point with band energies (18 atoms, 30 k-points, bands at 10 k-points): 2.8 min on 16 vCPUs (Intel Xeon).", "Together these used 6.2 vCPU-hours."]}}